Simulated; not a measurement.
{"formula": "BaAgTeF", "space_group": "P4/nmm", "property": "point defect", "of": {"defect": "F vacancy"}, "method": {"name": "HSE06 supercell at one k-point, with the atoms held where r²SCAN+rVV10 left them after a search in PBEsol, and corrected for its size", "program": "VASP 6.6.1, with our DFT code for the band gap and the permittivities, and pydefect 0.10.1 for the correction", "known_error": "Seven anion vacancies' levels were 0.5 eV from measured ones on average."}, "notes": ["Charges from +1 to −1 were calculated, in a supercell of 48 atoms whose images lie 10.1 Å apart. There, at one mean-value k-point, away from Γ, VASP relaxed six defect structures with PBEsol, and then, with r²SCAN+rVV10, the best at each charge that the defect held. A relaxation stops, often at its first step in the second functional, once it is predicted to gain under 4 meV more in the first or 8 meV in the second, and that gain is counted. One that runs out of steps may have up to 50 meV left. The size correction (after Kumagai and Oba) uses a static permittivity of 12.3 to 13.2 by axis.", "The remaining notes are on the crystal's structure and ground state.", "r²SCAN+rVV10 puts Cu's and Ag's filled d levels too high, so such a compound's gap is typically 0.6 to 1.1 eV too narrow, and can close.", "With spin–orbit coupling a gap in r²SCAN+rVV10 is usually too narrow, so it needn't be nearer the real one than the gap without."], "caution": "Some of these results are doubtful; see the notes after them.", "values": {"host_band_gap_eV": 2.52, "stable_charges": [1, 0], "transition_levels": [{"charges": "+1/0", "above_valence_band_eV": 1.57, "below_conduction_band_eV": 0.95}]}, "structure": {"origin_choice": 2, "cell": {"a": 4.529, "c": 9.544}, "sites": [["Ag", "2a", 0.75, 0.25, 0], ["Ba", "2c", 0.25, 0.25, 0.3538], ["Te", "2c", 0.25, 0.25, 0.8129], ["F", "2b", 0.75, 0.25, 0.5]], "relaxed_in": "r²SCAN+rVV10", "starting_structure": "a calculated one from the Materials Project"}, "ground_state": {"method": "r²SCAN+rVV10", "program": "our DFT code", "energy_above_hull_meV_per_atom": 0, "magnetic_order": "none"}, "notes_on_the_results": {"notes": ["VASP then ran HSE06 on three of the defect's structures and on the perfect cell, with the atoms held. Those are the states that were stable in r²SCAN or might become so, and the hybrid hasn't tested any other charge. The valence-band top is the perfect cell's highest level, moved by r²SCAN's step from its k-point to the true top, and the gap of 2.5 eV is HSE06's by our DFT code. These values leave out spin–orbit coupling, which narrows the ground state's gap by 0.20 eV.", "As the Fermi level rises through the gap, the defect's charge goes from +1 to 0. (+1/0) lies 1.57 eV above the valence-band top and 0.95 eV below the conduction-band bottom. No negative state was found to be stable in the gap (though the crossing (0/−1) lies only 0.14 eV inside the conduction band).", "Counting from the valence-band top, the study from r²SCAN+rVV10's energies, in the same gap, has (+1/0) at 1.49 eV.", "At a charge of +1, its 4 nearest Ba (at first 2.66 Å away) move about 0.15 Å outwards, and its 4 nearest F (at first 3.20 Å away) move about 0.05 Å inwards. At a charge of 0, with one unpaired electron and 76% of the atoms' spin on four Ba, its 4 nearest Ba (at first 2.66 Å away) move about 0.05 Å outwards, and its 4 nearest F (at first 3.20 Å away) move about 0.05 Å outwards.", "HSE06 often makes so wide a gap too narrow, by a few tenths of an eV or, in the widest, by over 2 eV, so levels may lie further from one edge or both than is given, and one just inside the true gap may be missed."]}, "run_times": {"this_property": ["Our DFT code, r²SCAN single point, 2 runs (8 atoms): 11 s (75 k-points) and 11 s (192 k-points) on 4 vCPUs (AMD EPYC).", "Our DFT code, r²SCAN single point with band energies, 2 runs (8 atoms, 75 k-points): 9 s (bands at 3 k-points) and 17 s (bands at 58 k-points) on 4 vCPUs (AMD EPYC).", "Our DFT code, HSE06 single point with band energies (8 atoms, 75 k-points, bands at 2 k-points): 44 s on 16 vCPUs (AMD EPYC).", "Our DFT code, r²SCAN single point with band energies (8 atoms, 147 k-points, bands at 4 k-points): 9 s on 4 vCPUs (AMD EPYC).", "Our DFT code, r²SCAN DFPT Γ-point phonons, permittivity and Born charges with their ground state (8 atoms, 72 k-points, further k-points of its own for the field's response): 36 s on 16 vCPUs (AMD EPYC).", "pydefect, finite-size charge corrections, 7 runs: 2 s each on 4 vCPUs (AMD EPYC), summing to 14 s.", "Its runs, timed or not, include those on the perfect crystal, and the semilocal search for the defect's structures."]}}